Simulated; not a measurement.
{"formula": "HfTi2Rh3", "space_group": "P4/mmm", "property": "optical response and colour of a metal", "method": {"name": "r²SCAN", "program": "dft", "known_error": "In our tests on 21 metals, its reflectance near 633 nm missed the measured one by 4 percentage points in the median, but by 19 to 28 in copper, TiN and AuAl₂, and in an earlier test by 38 in VN."}, "notes": ["The spectrum is that of independent particles, without local fields or spin–orbit coupling. The free electrons' damping isn't calculated, but taken as 0.1 eV. The transitions between bands are smeared by 0.1 eV, and their lifetimes, which would smooth peaks and dips, are left out.", "A reflectance is a flat surface's at normal incidence, and the colour is that of its mirror reflection in daylight. They and ε are means over polarisations. The film is free-standing and has that mean ε, and the sunlight is AM1.5G. The sphere is far smaller than the wavelength, and a value for a range is a mean over photon energy. The dip is the lowest clear local minimum from 390 to 750 nm, and its place is only rough.", "The lowest plasmon is taken as the first energy at which ε₁ rises through zero with an ε₂ under 2, or under 5 if that zero is sharp. The strongest peak of energy loss can lie far higher. Over 8 eV ε₁ often grazes zero, so the plasmon can be many eV wide, and another zero could have counted. Its energy hasn't been tested against measurement."], "values": {"unscreened_plasma_energy_of_free_electrons_eV": 3.86, "least_unscreened_plasma_energy_over_polarisations_eV": 2.75, "polarisation_of_plasmon_and_onset": "across c", "lowest_plasmon_eV": 11.06, "interband_onset_eV": null, "reflectance_percent": {"450 nm": 46, "550 nm": 49, "633 nm": 52, "650 nm": 53}, "permittivity_at_633_nm": {"ε1": 1.6, "ε2": 19}, "dip_in_reflectance": {"wavelength_nm": 460, "reflectance_percent": 45}, "interband_ε2": {"0.5 eV": 75, "0.75 eV": 47, "1 eV": 34, "1.25 eV": 31, "1.5 eV": 26, "2 eV": 19, "3 eV": 18, "5 eV": 13}, "colour_CIELAB": {"L*": 76, "a*": 1, "b*": 3, "C*": 4}, "sunlight_absorbed_by_an_opaque_piece_percent": 43, "daylight_through_a_10_nm_film_percent": 25, "width_of_hyperbolic_range_eV": 0.0, "absorption_of_a_small_sphere_in_water_um2_per_um3": {"400 to 700 nm": 12, "700 to 1350 nm": 5.1}, "mean_interband_ε2_from_800_to_2500_nm": 40}, "structure": {"cell": {"a": 3.027, "c": 10.159}, "sites": [["Hf", "1a", 0, 0, 0], ["Ti", "2g", 0, 0, 0.3408], ["Rh", "1d", 0.5, 0.5, 0.5], ["Rh", "2h", 0.5, 0.5, 0.1936]], "relaxed_in": "r²SCAN", "starting_structure": "a calculated one from the Alexandria database"}, "ground_state": {"method": "r²SCAN", "program": "dft", "energy_above_hull_meV_per_atom": 41, "magnetic_order": "none"}, "notes_on_the_results": {"notes": ["The free electrons' plasma energy is 3.86 eV (4.3 across c and 2.8 along c). The plasmon is given for light polarised across c, where the crystal conducts best. That polarisation's ε₁ first rises through zero at 1.10 eV, but with an ε₂ of 31 that is too damped to count as a plasmon. The lowest zero that is sharp, or has little loss, is the plasmon at 11.06 eV.", "Up to 8 eV, the mean ε₂ of the transitions between bands has a local peak of 22 at 3.9 eV. For light polarised across c, the ε₂ of the transitions between bands is already over 1 at 0.3 eV, the lowest energy that is looked at, so no onset is given. A clear window, in which it stays under 1 just above the plasmon, is looked for only where the plasmon lies under 5 eV.", "The absorption of a small sphere of it in water has no strong, clear peak between 0.5 and 5 eV, but rises to 40 μm² per μm³ by 5 eV. The sphere's plasmon needs ε₁ near −3.5 and a small ε₂.", "From 1.72 eV to 1.92 eV, ε₁ is negative for one polarisation and positive for another, and that is the widest of several such stretches. But to count as hyperbolic it has to be larger in size than ε₂ in both, and no such range is 0.05 eV wide. Within that stretch it comes nearest at 1.87 eV, where ε is 1.6 + 21i across c and −1.4 + 19i along c."]}, "run_times": {"this_property": ["r²SCAN single point with independent-particle optics (6 atoms, 588 k-points, 147-point k-mesh for the optics, 111 bands, k·p interpolation between the k-points): 70 s on 4 vCPUs (AMD EPYC)."]}}